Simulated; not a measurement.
{"formula": "LaAgSe2", "space_group": "R-3m", "property": "refractive index and optical absorption", "method": {"name": "r²SCAN+rVV10 by independent particles, moved to HSE06's gap, without excitons, local fields, phonons or spin–orbit coupling", "program": "dft", "known_error": "In our tests on 54 crystals with direct gaps over 1.2 eV, it missed the refractive index measured below the gap by 3% on average, while Abbe numbers were about a quarter too high, and absorption near the edge was often only half the measured."}, "notes": ["r²SCAN+rVV10 misplaces the f levels of La, so the transitions from or to them are unreliable.", "The onsets share the error of HSE06's gap. In our tests on 80 compounds of Cu or Ag, HSE06 missed the measured gap by 0.35 eV on average, and was usually too narrow.", "Coordinates of k are in the reciprocal axes of the conventional cell.", "The remaining notes are on the crystal's structure and ground state.", "r²SCAN+rVV10 puts Cu's and Ag's filled d levels too high, so such a compound's gap is typically 0.6 to 1.1 eV too narrow, and can close."], "values": {"refractive_index_at_long_wavelengths": 2.77, "electronic_permittivity": 7.65, "refractive_index_at_589_nm": 3.04, "refractive_index_at_589_nm_by_polarisation": {"across c": 3.11, "along c": 2.88}, "birefringence_at_long_wavelengths": 0.171, "birefringence_at_589_nm": 0.231, "abbe_number": 7.4, "onset_of_direct_absorption_at_1_per_μm_eV": 2.95, "onset_above_band_gap_eV": 0.38, "onset_of_direct_absorption_at_10_per_μm_eV": 3.09, "direct_absorption_at_589_nm_per_μm": 0, "efficiency_of_an_ideal_solar_cell_0.5_μm_thick_by_direct_absorption_percent": 4.8}, "structure": {"cell": {"a": 4.384, "c": 18.464}, "sites": [["Ag", "3a", 0, 0, 0], ["La", "3b", 0, 0, 0.5], ["Se", "6c", 0, 0, 0.2537]], "relaxed_in": "r²SCAN+rVV10", "starting_structure": "a calculated one from the Alexandria database"}, "ground_state": {"method": "r²SCAN+rVV10", "program": "dft", "energy_above_hull_meV_per_atom": 85, "magnetic_order": "none"}, "notes_on_the_results": {"notes": ["Every transition is moved up by 0.51 eV, which makes the least direct gap 2.81 eV, as in HSE06. The band gap in HSE06 is 2.57 eV, and without phonons nothing is absorbed between the two.", "The transition across r²SCAN+rVV10's least direct gap, at a point near k = (0.01, 0.26, 0.61), is weak: its Kane energy 2|p|²/m is 0.05 eV, as a mean over polarisations (0.01 across c and 0.12 along c). The first transition at that point whose mean Kane energy is 1 eV or more lies 0.29 eV higher.", "The polarisations' onsets lie close together: their spread, from where one reaches 1 per μm to where all do, is 0.06 eV.", "Up to 10 eV, the mean ε₂, smoothed by 0.1 eV, has peaks of 11 at 3.8 eV, 11 at 5.7 eV and 12 at 6.6 eV.", "Sunlight (AM1.5G) offers 5.3 mA/cm² above the band gap of 2.57 eV, of which a film 500 nm thick on a mirror, with no reflection at its front, absorbs 2.3 by direct transitions. With only the radiative loss of a perfect absorber with that gap, a film's efficiency would be 4.8%.", "The remaining notes are on the crystal's structure and ground state.", "Another structure of this formula, one built by analogy with a form of LaCuSe₂, in space group P2_1/c, lies 85 meV per atom below the crystal."]}, "run_times": {"this_property": ["HSE06 single point with band energies (4 atoms, 108 k-points, bands at 6 k-points): 19 s on 16 vCPUs (Intel Xeon).", "r²SCAN+rVV10 single point with independent-particle optics (4 atoms, 196 k-points, 63 bands, k·p interpolation between the k-points): 47 s on 4 vCPUs (Intel Xeon).", "r²SCAN+rVV10 single point with independent-particle optics (4 atoms, 196 k-points, 1 k-point for the optics, 20 empty bands): 22 s on 4 vCPUs (Intel Xeon).", "Together these used 9.7 vCPU-minutes."]}}